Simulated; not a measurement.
{"formula": "La5Pd2Al", "space_group": "I4/mcm", "property": "orbital make-up of the electronic states", "method": {"name": "r²SCAN, with Löwdin's projections of the states", "program": "our DFT code", "known_error": "In our tests on 61 crystals, our DFT code and VASP agreed within 0.05 eV on a centre and 1 point on a share nine times in ten, but another choice of orbitals often changes a share by 10 to 60% of itself, and typically moves a centre by 0.1 eV, or by 0.3 for an early metal's d and 0.7 for a metal's p."}, "notes": ["Our DFT code projects the states on free atoms' orbitals, made orthogonal by Löwdin's method, and our own script averages over energy, so counts and shares are approximate.", "A shell's centre is the mean energy of the middle 80% of its filled states, over all its element's atoms, and its marks are the means around their 10% and 90% points. Its count includes its share of the bonds, so a formally empty shell has one too.", "Energies are from the Fermi level, and states are counted down to −12 eV, or −17 for La 5d and Al 3p. A shell may have gaps between its marks, so its centre is a mean and needn't be a level. Weight in a distant band can pull a mark far out, and the centre too.", "Densities of states are of both spins, and are converged to about 5%, except beside narrow peaks and in dips. Those at the Fermi level are averaged over about 0.1 eV, so beside a steep edge they take in its tail.", "The rest of the states lies in shells that aren't named, such as most elements' outer s, or in no orbital, as between the atoms. Most metals' empty p shells aren't projected on, so their neighbours' counts and shares take in part of that weight.", "The d shell of La is wide enough to take in part of the neighbours' states, so its weight in the filled states and at the Fermi level can be too high.", "The f shell of La is empty in the free atom, so its count is mixed in from other states, and its weight in the filled states and at the Fermi level depends much on the projection."], "structure": {"cell": {"a": 8.2, "c": 13.81}, "sites": [["La", "4c", 0, 0, 0], ["La", "16l", 0.1615, 0.6615, 0.1437], ["Pd", "8h", 0.3701, 0.8701, 0], ["Al", "4a", 0, 0, 0.25]], "relaxed_in": "r²SCAN", "starting_structure": "a calculated one from the Alexandria database"}, "values": {"filled_shells": {"La 5d": {"electrons_per_atom": 2.2, "centre_eV": -1.56, "lower_mark_eV": -3.9, "upper_mark_eV": -0.2}, "La 4f": {"electrons_per_atom": 0.1, "centre_eV": -1.44, "lower_mark_eV": -3.7, "upper_mark_eV": -0.2}, "Pd 4d": {"electrons_per_atom": 9.2, "centre_eV": -3.49, "lower_mark_eV": -4.0, "upper_mark_eV": -2.9}, "Al 3p": {"electrons_per_atom": 2.2, "centre_eV": -1.2, "lower_mark_eV": -2.2, "upper_mark_eV": -0.4}}, "states_at_the_fermi_level_per_eV_per_atom": 0.62, "mean_states_per_eV_per_atom_in_ranges_from_the_fermi_level": {"−1.5 to 0 eV": 0.83, "−0.3 to 0 eV": 0.89, "0 to 0.3 eV": 1.14, "0 to 1.5 eV": 1.47}, "shares_at_the_fermi_level_percent": {"La 5d": 69, "Al 3p": 8, "La 4f": 7, "Pd 4d": 4, "the rest": 12}, "states_at_the_fermi_level_per_eV_per_atom_of_its_element": {"La 5d": 0.68, "La 4f": 0.073, "Pd 4d": 0.091, "Al 3p": 0.41}}, "ground_state": {"method": "r²SCAN", "program": "our DFT code", "energy_above_hull_meV_per_atom": 34, "magnetic_order": "none"}, "notes_on_the_results": {"notes": ["Within 1.5 eV of the Fermi level the density of states, per eV and atom and averaged over about 0.1 eV, is highest (1.75) at +0.55 eV. Within 1.5 eV of the Fermi level it is lowest (0.51) at the lower end of that range."]}, "run_times": {"this_property": ["Our DFT code, r²SCAN single point with density of states (16 atoms, 5×5×5 k-mesh, 10×10×10 k-mesh for the density of states): 47 s on 16 vCPUs (AMD EPYC)."]}}